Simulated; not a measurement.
{"step": "Ru(CH2CHCHCH2)(PhEt)* + O* → Ru(CH2CHCHCH2)* + cyclo[C(CH2CH3)CH(O)CHCHCHCH]*", "covered_by": "O*, 10 in the cell, or 5.9 a nm²", "abbreviations": {"PhEt": "ethylbenzene, C8H10"}, "face": "Ru(10-15)", "about": "Part of a network of reactions for the thermal atomic layer deposition of Ru on itself. The slab was cut from the crystal at rev-vdW-DF2's lattice (a = 2.711, c = 4.276 Å), and is 7.2 Å thick, with its lowest 50% of atoms held. It has narrow (0001) terraces, between steps of both close-packed sorts. In rev-vdW-DF2's tests of this slab with Cl, CO and an adatom, a finer k-mesh than the energies' moved an energy of adsorption by up to 0.01 eV (0.6%), a wider cell (where the site was the same) by 0.01 eV (0.6%), and more held layers by 0.13 eV (7.0%), where the percentages are of those energies' mean size.", "method": "Plane-wave PAW DFT in our DFT code. rev-vdW-DF2 made the structures and vibrations, from starts that learned potentials proposed, and r²SCAN+rVV10, optB88-vdW and RPBE are single points on those structures. optB88-vdW is close kin to rev-vdW-DF2, so their agreement shows little. RPBE has no dispersion, so it binds large fragments too weakly, to the slab and to each other. A star marks what is adsorbed. Energies are electronic, with no zero-point energy unless they say so. PET-MAD ran with D3 dispersion. The slab is Ru100, with its lowest 50 atoms held, in a cell of 1.69 nm² by 25 Å, with a dipole correction. Its k-mesh is 2×2 shifted for structures and 2×2 shifted for energies, which are extrapolated from a Gaussian smearing of 0.2 eV. Each energy had a search for lower electronic states. rev-vdW-DF2's also tested for a magnet, and the other methods have spin only where it found one. In a bond or a structure the slab's atoms are marked (s) and the layer's (l), and z is from the slab's highest atom under the layer alone. Atoms count as bonded within 1.22 times the sum of their covalent radii plus 0.1 Å, and hollows of different stacking aren't told apart. Wavenumbers are with the slab held still, so by the reduced mass the stretch of a bond to one of its atoms is too low, by up to about half where that atom is much the lighter. The layer is held still too, so the stretch of a heavy atom's bond to one of its light atoms can be several times too low. The layer's copies are spectators, and whatever the equation names is added to them. Every structure has that same count, which stay whole on the slab but are arranged anew, and its energy is taken against the layer alone, as its own search arranged it, which needn't be the lowest way. What is added can squeeze the spectators into the rest of a small cell, which can cost more than on a wide face at this coverage. Only a metal atom that is added, bare or in a complex, may bond to spectators, and not if one of its ligands is their like. Any other bond to one counts as another species, and so as another step. Whether such a layer would form, or last at a process's temperature, isn't tested here. Each reactant and product is at its lowest found, in a cell of its own with the whole layer. But Ru(CH2CHCHCH2)(PhEt)* was sought by landing the free molecule, so a lower form may lie behind a barrier. A path may pass through such a form, and the values still count from the given one.", "the_layer_alone_in_rev-vdW-DF2": {"copies_by_their_bonds": {"O to 3 Ru": 8, "O to 2 Ru": 2}}, "search": "The learned potential PET-MAD began 64 scans, and refined the lowest. DFT tried 1 of its lowest paths, and a lower one may exist. Moves between sites, of the spectators too, are taken to be faster than the step.", "known_errors": ["Against 15 barriers of small molecules on Ru, Rh, Ir and NiAl, derived from measurements (three are those of functionals that match molecular beams, one of them RPBE), the mean absolute error was 0.41 eV (46% of the mean size) in rev-vdW-DF2, 0.50 (55%) in r²SCAN+rVV10, 0.35 (39%) in optB88-vdW and 0.16 (18%) in RPBE. On average rev-vdW-DF2 put the 7 from the gas 0.56 eV (77%) too low, the 5 splittings on the surface 0.29 eV (31%) too low and the 3 recombinations 0.28 eV (22%) too high. In rev-vdW-DF2, 29 differences between them of over 0.2 eV (0.87 on average) were 58% off, and 86% had the right sign. So rev-vdW-DF2 missed our pass mark (0.2 eV and 25%, with differences under 50% off and 85% right in sign). RPBE met it. Trends between faces are barely tested. No measured case had a halogen, a precursor or a large ligand, or was on Mo or a silicide.", "In all 26 whole reactions that were checked against tabulated enthalpies (of metal halides, carbonyls and RuO₄), all four methods put the way from the gaseous precursor to the film too far uphill, by a mean 1.6 to 1.9 eV a molecule (47% to 57% of the mean size). Their spread doesn't show this error, and how it's shared among the steps is unknown.", "That check is of clean faces. Among spectators only two values were checked, water's binding among O on Ru and CO's barrier to burning among O on Rh (with 0.44 of a layer, against the measured 0.5), and the mean absolute error was 0.18 eV (20% of the mean size) in rev-vdW-DF2, 0.33 (37%) in r²SCAN+rVV10, 0.18 (21%) in optB88-vdW and 0.27 (30%) in RPBE. These are too few for a pass.", "A lower arrangement may exist. A fragment that is no step's reactant has seldom had such a start.", "Of 161 random states and tops on covered faces, a search twice as long from another seed found one lower by over 0.1 eV for 29 (18%), by 1.12 eV at most, and only a higher one for 25. It found one for 1 of the 2 that had none.", "In 14 random cases with no spin in the narrower cells, VASP's r²SCAN+rVV10 gave the saddles' heights over their two ends within 0.008 eV of this program's on average (1.0% of their mean size), and 0.04 eV at worst."], "outcome": "On the lowest proposed path DFT couldn't converge this step's saddle, so the barrier is only an estimate, which may be too high or too low. The top is no stationary point: DFT relaxed it with its reacting coordinates held where PET-MAD's path was highest, and with springs on any other bond within the adsorbate that was about to part. ", "in_rev-vdW-DF2": {"apart": {"Ru(CH2CHCHCH2)(PhEt)*": "Ru to 5 Ru; C to 2 Ru (×2); C to 1 Ru (×3)", "O*": "O to 3 Ru"}, "at_the_top": {"bonds_to_the_slab_Å": {"Ru1–Ru(s)": [2.52, 2.63, 2.65, 2.67, 2.67], "C2–Ru(s)": [2.15], "C5–Ru(s)": [2.44], "C9–Ru(s)": [2.2], "C22–Ru(s)": [2.27], "C24–Ru(s)": [2.29], "C26–Ru(s)": [2.29], "O30–Ru(s)": [1.75]}, "own_bonds_Å": {"C2–C5": 1.45, "Ru1–C7": 2.33, "C5–C7": 1.42, "Ru1–H8": 1.98, "C7–C9": 1.44, "C12–C16": 1.53, "C16–C19": 1.51, "C19–C20": 1.41, "C20–C22": 1.43, "C22–C24": 1.44, "C24–C26": 1.45, "Ru1–C28": 2.4, "C19–C28": 1.43, "C26–C28": 1.44}, "bader_charge_e": -0.77, "bader_charges_e": {"Ru1": 0.17, "C2": -0.12, "C5": -0.09, "C7": -0.1, "C9": -0.16, "C12": 0.03, "C16": 0.04, "C19": -0.07, "C20": -0.04, "C22": -0.11, "C24": -0.15, "C26": -0.09, "C28": -0.11, "O30": -0.69}, "work_function_eV": {"the_layer_alone": 5.87, "with_it": 4.91}, "to_the_nearest_spectators_Å": ["H10–O(l) 2.27", "H3–O(l) 2.34", "H17–O(l) 2.42"]}}, "notes": ["Some of the clean face's values are from a cell of another width.", "On the clean face, the Ru–C distance is already 2.57 Å in the minimum before the saddle, which is past what counts as a bond. "], "notes_on_the_results": {"doubts": ["Ru(CH2CHCHCH2)(PhEt)* on the clean face has a ring that lies on the slab, and holds its Ru by only one carbon, so it's well on the way to splitting."]}, "run_times": ["a search for a fragment's layers with the learned potential PET-MAD (140 atoms): 4,876 s on 16 vCPUs (AMD EPYC).", "anneals by molecular dynamics, and relaxations with a learned potential, and not DFT (110 atoms): 48 s on one shared H100.", "relaxations with a learned potential, and not DFT (110 atoms): 1 s on one shared H100.", "rev-vdW-DF2 relaxation of a slab in our DFT code, 5 runs (110 atoms): 116 to 188 s each on 16 vCPUs (AMD EPYC).", "rev-vdW-DF2 single point on a slab in our DFT code, with a search for lower electronic states, 4 runs (110 to 140 atoms): 81 to 1,042 s each on 16 vCPUs (AMD EPYC).", "a search for a fragment's poses with the learned potential PET-MAD (129 atoms): 3,362 s on 16 vCPUs (Intel Xeon).", "a search for a step's saddles with the learned potential PET-MAD, 2 runs (130 to 140 atoms): 6,365 to 7,491 s each on 16 vCPUs (AMD EPYC, Intel Xeon).", "a search for a fragment's poses among spectators with the learned potential PET-MAD (139 atoms): 1,771 s on 16 vCPUs (Intel Xeon).", "rev-vdW-DF2 search for a saddle and its ends in our DFT code, with the learned potential PET-MAD choosing the steps (140 atoms): 7,984 s on 16 vCPUs (Intel Xeon).", "r²SCAN+rVV10 single point on a slab in our DFT code, with a search for lower electronic states, 2 runs (110 to 140 atoms): 335 to 725 s each on 16 vCPUs (AMD EPYC, Intel Xeon).", "optB88-vdW single point on a slab in our DFT code, with a search for lower electronic states, 2 runs (110 to 140 atoms): 96 to 110 s each on 16 vCPUs (AMD EPYC).", "RPBE single point on a slab in our DFT code, with a search for lower electronic states, 2 runs (110 to 140 atoms): 61 to 66 s each on 16 vCPUs (AMD EPYC).", "rev-vdW-DF2 force constants of an adsorbate by finite differences in our DFT code, 5 runs (140 atoms): 1,674 to 4,228 s each on 16 vCPUs (AMD EPYC, Intel Xeon)."]}